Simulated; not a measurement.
{"formula": "ScGa7N8", "space_group": "Cm", "property": "self-trapping of a carrier as a small polaron", "of": {"carrier": "electron"}, "method": {"name": "r²SCAN supercell at one k-point, searched from several distortions in PBEsol, with the carrier's self-interaction avoided by taking its energy from an orbital of the distorted, neutral cell and its forces from a run with a twentieth of it", "program": "VASP 6.6.1, with our DFT code for the permittivities", "known_error": "In 34 cases in oxides and halides, of which only three were free holes, it agreed with measurement on whether a carrier traps itself."}, "notes": ["Only a few of the crystal's bonds and sites were distorted, so a trap elsewhere isn't ruled out.", "The remaining notes are on the crystal's structure and ground state.", "The gap in r²SCAN is typically 20 to 30% too narrow, by our tests."], "values": {"trapping_energy_eV": 0.0}, "structure": {"cell": {"a": 10.434, "b": 6.445, "c": 7.64, "beta": 133}, "sites": [["Sc", "2a", 0, 0, 0], ["Ga", "2a", 0.0884, 0, 0.6671], ["Ga", "2a", 0.504, 0, 0.0043], ["Ga", "2a", 0.5812, 0, 0.6645], ["Ga", "4b", 0.2518, 0.2526, 0.5012], ["Ga", "4b", 0.338, 0.248, 0.1709], ["N", "2a", 0.1984, 0, 0.9997], ["N", "2a", 0.2771, 0, 0.6679], ["N", "2a", 0.6937, 0, 0.0023], ["N", "2a", 0.7623, 0, 0.6538], ["N", "4b", 0.027, 0.2599, 0.1763], ["N", "4b", 0.4406, 0.2518, 0.5021]], "relaxed_in": "r²SCAN", "starting_structure": "an ordered model of a disordered alloy, made by putting other elements into a structure from the Materials Project or the Crystallography Open Database and relaxing it with the learned potential PET-OMat"}, "ground_state": {"method": "r²SCAN", "program": "our DFT code", "energy_above_hull_meV_per_atom": 71, "magnetic_order": "none"}, "notes_on_the_results": {"notes": ["The supercell has 64 atoms, and its images lie 10.0 Å apart. In that cell, at one mean-value k-point, away from Γ, VASP relaxed five starting distortions with PBEsol, in which none bound the electron, and then the likeliest of them with r²SCAN. In r²SCAN, at that k-point, the undistorted cell's lowest empty orbital is 58% on N and 38% on Ga, counting only what lies within spheres about the atoms, which would miss much of it if it is s-like.", "No self-trapped electron was found. From the likeliest starting structure it spread too far to count as localised in both functionals, even when the forces that it exerts on the atoms were artificially increased. So the trapping energy is given as 0. A large polaron, wider than the cell, isn't ruled out.", "A starting distortion around a single atom was calculated for Ga and Sc, and for no other element. A lower state may have been missed, since the starting structures covered three of the five sites of Ga."]}, "run_times": {"this_property": ["Our DFT code, r²SCAN single point (16 atoms, 45 k-points): 11 s on 4 vCPUs (Intel Xeon 6975P-C).", "Our DFT code, r²SCAN DFPT Γ-point phonons, permittivity and Born charges with their ground state (16 atoms, 96 k-points, further k-points of its own for the field's response): 2.6 min on 4 vCPUs (AMD EPYC 9R45)."]}}